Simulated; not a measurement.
{"formula": "NaPbBiO3", "space_group": "P2_1/m", "property": "one free layer's structure and bands, and the energy to peel it off the crystal", "method": {"name": "r²SCAN+rVV10, with HSE06 for the gap that is marked so", "program": "dft", "known_error": "In our tests its exfoliation energies lay within the wide scatter of measurements for three crystals and 35% under the one measurement for a fourth, the gaps of 11 monolayers were on average a fifth narrower than tunnelling spectra give on a substrate (which itself narrows them), and the ionisation energies of three dichalcogenides were within 0.15 eV of the usual values on a substrate, so that with the narrow gaps their affinities came out 0.4 to 0.6 eV too large, while wide-gap BN's ionisation energy was 1.5 eV too small. Those tests were all without HSE06."}, "notes": ["The layer's other figures leave out spin–orbit coupling.", "The layer was relaxed with about 14 Å of vacuum between its images, keeping its symmetry, and wasn't tested for distortions or unstable vibrations. Its cell is converged to about 0.3% by its stress, with any steps made between relaxations in fixed cells.", "The space group and the ground state are the bulk crystal's, as are the sizes of the errors in the later notes, though their warnings about the method hold for the layer too.", "The remaining notes are on the crystal's structure and ground state.", "Without spin–orbit coupling, a wide gap in r²SCAN+rVV10 of an oxide of Bi is typically within about 10% of the measured edge of absorption.", "With spin–orbit coupling a gap in r²SCAN+rVV10 is usually too narrow, so it needn't be nearer the real one than the gap without."], "caution": "Some of these results are doubtful; see the notes after them.", "structure": {"free_layer": {"layer_group_in_its_standard_setting": "p2_1/m11", "cell": {"a": 3.379, "b": 10.1, "gamma": 90.0}, "columns": ["element", "x", "y", "height_Å"], "atoms": [["Na", 0.75, 0.0786, -1.102], ["Na", 0.25, 0.9214, 1.102], ["Pb", 0.75, 0.4066, -1.381], ["Pb", 0.25, 0.5934, 1.381], ["Bi", 0.75, 0.7601, -1.376], ["Bi", 0.25, 0.2399, 1.376], ["O", 0.25, 0.9041, -1.224], ["O", 0.25, 0.5844, -0.837], ["O", 0.25, 0.2432, -0.719], ["O", 0.75, 0.7568, 0.719], ["O", 0.75, 0.4156, 0.837], ["O", 0.75, 0.0959, 1.224]], "relaxed_in": "r²SCAN+rVV10"}, "bulk_crystal": {"cell": {"a": 7.609, "b": 3.39, "c": 8.025, "beta": 99.2}, "sites": [["Na", "2e", 0.1821, 0.25, 0.4887], ["Pb", "2e", 0.5341, 0.25, 0.7989], ["Bi", "2e", 0.8794, 0.25, 0.1581], ["O", "2e", 0.3411, 0.25, 0.9809], ["O", "2e", 0.6858, 0.25, 0.3168], ["O", "2e", 0.9909, 0.25, 0.688]], "relaxed_in": "r²SCAN+rVV10", "starting_structure": "a calculated one from the Alexandria database"}}, "values": {"exfoliation_energy_meV_per_Å2": 18.0, "exfoliation_energy_meV_per_atom": 51, "exfoliation_energy_from_a_better_stacking_meV_per_Å2": 21.2, "layer_band_gap_eV": 2.85, "layer_gap_is_direct": true, "layer_valence_top_at": "Γ", "layer_conduction_bottom_at": "Γ", "layer_band_gap_hse06_eV": 3.49, "layer_band_gap_with_spin_orbit_eV": 2.67, "layer_ionisation_energy_eV": 4.76, "layer_electron_affinity_eV": 1.91, "layer_magnetic_order": "none", "layer_thickness_between_outermost_nuclei_Å": 2.76, "layer_strain_when_freed_percent": {"least": -0.4, "greatest": -0.3}, "layer_spacing_in_the_crystal_Å": 5.95, "shortest_contact_between_layers_Å": 3.72}, "ground_state": {"method": "r²SCAN+rVV10", "program": "dft", "energy_above_hull_meV_per_atom": 48, "magnetic_order": "none"}, "notes_on_the_results": {"notes": ["By an estimate from runs of rigid layers, the crystal would gain 3.2 meV/Å² by sliding its layers to another stacking.", "Where the edges lie is less sure than the gap, since other valleys may come close.", "In HSE06, by the DFT code, at the same positions and without spin–orbit coupling, the layer's gap is 3.49 eV, direct or nearly so. The crystal's gap in HSE06 is 3.11 eV.", "In the DFT code's r²SCAN+rVV10, the layer's gap is 2.67 eV with spin–orbit coupling and 2.85 eV without.", "The shortest contact between the crystal's layers is Pb–O, which may be partly a chemical bond, unlike those in the van der Waals crystals of our tests."]}, "run_times": {"this_property": ["r²SCAN+rVV10 single point, 12 runs (12 atoms): from 16 s to 24 s (both of those: 105 k-points) on 4 vCPUs (Intel Xeon), summing to 4.4 min.", "r²SCAN+rVV10 single point (12 atoms, 105 k-points): 6 s on 16 vCPUs (Intel Xeon).", "r²SCAN+rVV10 relaxation in a fixed cell, 4 runs (12 atoms, 21 k-points, cell with vacuum, 6 steps): 9 to 13 s each on 16 vCPUs (Intel Xeon), summing to 42 s.", "r²SCAN+rVV10 single point with band energies, 2 runs (12 atoms, bands at 48 k-points, cell with vacuum): 7 s (20 k-points) and 13 s (21 k-points) on 16 vCPUs.", "r²SCAN+rVV10 single point with band energies, 2 runs (12 atoms, cell with vacuum): 28 s (21 k-points, bands at 10 k-points) and 29 s (20 k-points, bands at 5 k-points) on 4 vCPUs (Intel Xeon).", "HSE06 single point with band energies (12 atoms, 24 k-points, bands at 4 k-points, cell with vacuum): 46 s on 32 vCPUs (Intel Xeon).", "HSE06 single point with band energies (12 atoms, 48 k-points, bands at 7 k-points): 17 s on 16 vCPUs (Intel Xeon).", "r²SCAN+rVV10+SOC single point with band energies, 2 runs (12 atoms, 10 k-points, cell with vacuum): 18 s (bands at 11 k-points) and 19 s (with a search for the band edges over many further k-points) on 16 vCPUs (Intel Xeon).", "Together these used 78 vCPU-minutes."]}}